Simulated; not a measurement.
{"formula": "Ti4V2C3As3", "space_group": "C2/c", "property": "electric field gradients and quadrupole couplings", "method": {"name": "r²SCAN", "program": "dft", "known_error": "In our tests on 74 crystals, 83 quadrupole couplings of various elements lay typically 10% from the measured ones, and within 25% four times in five, though small ones can be far off."}, "notes": ["The gradients are for atoms at rest. Vzz is the tensor's principal value of largest size. A coupling is the size of eQVzz/h, for the isotope's tabulated quadrupole moment Q (Stone, IAEA, INDC(NDS)-0833, 2021). A site's number counts its element's sites in the structure's order."], "caution": "Some of these results are doubtful; see the notes after them.", "structure": {"cell": {"a": 9.513, "b": 5.518, "c": 12.063, "beta": 105.23}, "sites": [["Ti", "8f", 0.116, 0.0815, 0.0972], ["Ti", "8f", 0.2166, 0.0843, 0.4028], ["V", "8f", 0.0549, 0.4159, 0.9119], ["C", "4c", 0.25, 0.25, 0], ["C", "8f", 0.0824, 0.2528, 0.5001], ["As", "4e", 0, 0.9039, 0.25], ["As", "8f", 0.1604, 0.4225, 0.2501]], "relaxed_in": "r²SCAN", "starting_structure": "a calculated one from the Open Quantum Materials Database"}, "values": {"sites": {"Ti1": {"Vzz_1e21_V_per_m2": 0.79, "asymmetry": 0.5, "isotope": "49Ti", "quadrupole_coupling_size_MHz": 4.69, "highest_NQR_line_MHz": 0.979}, "Ti2": {"Vzz_1e21_V_per_m2": 0.56, "asymmetry": 0.92, "isotope": "49Ti", "quadrupole_coupling_size_MHz": 3.34, "highest_NQR_line_MHz": 0.651}, "V": {"Vzz_1e21_V_per_m2": 1.42, "asymmetry": 0.76, "isotope": "51V", "quadrupole_coupling_size_MHz": 1.78, "highest_NQR_line_MHz": 0.358}, "C1": {"Vzz_1e21_V_per_m2": 0.23, "asymmetry": 0.35}, "C2": {"Vzz_1e21_V_per_m2": 0.23, "asymmetry": 0.38}, "As1": {"Vzz_1e21_V_per_m2": -9.19, "asymmetry": 0.79, "Vzz_axis": "at 43° to its shortest bond (to V)", "isotope": "75As", "quadrupole_coupling_size_MHz": 69.1, "highest_NQR_line_MHz": 38.0}, "As2": {"Vzz_1e21_V_per_m2": -9.42, "asymmetry": 0.88, "Vzz_axis": "at 43° to its shortest bond (to V)", "isotope": "75As", "quadrupole_coupling_size_MHz": 70.9, "highest_NQR_line_MHz": 39.8}}}, "ground_state": {"method": "r²SCAN", "program": "dft", "energy_above_hull_meV_per_atom": 8, "magnetic_order": "none"}, "notes_on_the_results": {"notes": ["By Löwdin's projections, As1's p orbital along the axis of Vzz holds 1.36 electrons, and the two across it 1.21 each on average; As2's p orbital along the axis of Vzz holds 1.36 electrons, and the two across it 1.21 each on average. These counts move charge from anions to cations, so they compare only between sites with like neighbours, and to about 0.03 electron. In our tests an imbalance of under 0.2 electron followed the gradient poorly.", "At Ti1, Ti2, V, C1 and C2, a coarser mesh of k-points may change the gradient by up to a quarter, or by 0.04 × 10²¹ V/m² where it is small.", "Where the asymmetry is near 1, Vzz's sign and axis say little."]}, "run_times": {"this_property": ["r²SCAN single point with electric field gradients, 2 runs (24 atoms): 42 s (288 k-points) and 73 s (720 k-points) on 16 vCPUs (Intel Xeon).", "r²SCAN single point (24 atoms, 288 k-points): 64 s on 16 vCPUs (Intel Xeon).", "Together these used 48 vCPU-minutes."]}}